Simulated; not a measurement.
{"material": "amorphous Pr₀.₇Ba₀.₃O₀.₈₂N₀.₃₅ on GaN", "family": "amorphous insulators on GaN and silicon carbide", "design": {"channel": "GaN", "host": "Pr", "guest": "Ba", "share": 0.3, "nitrogen": 0.3}, "what": "one periodic stack of amorphous Pr₀.₇Ba₀.₃O₀.₈₂N₀.₃₅ and GaN(0001), with two interfaces", "formula": "Ba14Ga120Pr33H18N139O44", "method": "Quenched from the melt with the learned potential PET-MAD, and partly relaxed in r²SCAN (our DFT code) with the channel's inner planes held. The barriers use this stack's line-up, HSE06 edges for the channel, and dielectric-dependent PBE0 edges for the vibrating glass. The channel is two mirrored halves, whose backs are capped with hydrogen and face each other across a gap.", "check_against_measurements": {"summary": "Barriers for holes were compared with 18 photoemission values from three groups, mostly of simple oxides on GaN. A change of insulator within one group's values was 0.63 eV off, against 1.03 eV for predicting no change, but among the metal oxides alone it was hardly better than predicting no change. Barriers for electrons failed the same check (1.6 eV off, no better than no change), and oxynitrides, the interface's own dipole and the other properties are unchecked.", "properties": {"barrier for holes": {"bar": "missed, with an error in a change of 0.63 eV, where 0.5 was allowed and predicting no change gives 1.03", "least_change_taken_as_resolved": "0.65 eV"}}, "failed": {"barrier for electrons": "an error in a change of 1.63 eV, against a bar of 0.50 and 1.60 for predicting no change"}}, "known_limit": "Against 12 measured cases on GaN and SiC, ten of this method's conduction edges were within about 0.8 eV, as often high as low. MgO's was about 3 eV too low, and that of an oxide of Al and Ti 1.5 eV too high. So a change in the barrier for electrons between insulators was no better than predicting none. Where our DFT code holds a lanthanide's 4f shell in the core, it uses pslibrary's PAW files with an added f projector. That projector was set by agreement with VASP, so a repeat in VASP isn't wholly independent.", "caveats": ["The learned potential treated Pr as La. DFT has Pr with its 4f shell in the core, so the edges leave out any 4f levels.", "By our own rule, a cell is partly crystallised if its cations' strongest Bragg peak is over half a perfect crystal's. Glassy ones have 0.15 to 0.4 of it, and some lie between.", "The hybrid's gaps of these glasses can miss those of real films by about 2 eV either way. Silica's is 9.9 eV against a measured 8.9 (Afanas'ev and Stesmans, 2000), and MgO's barriers on GaN are 2.3 eV for holes and 0.1 for electrons, against a measured 1.2 and 2.8 (Supardan and colleagues, 2019)."], "quench_ps": 13.8, "partly_crystallised": false, "strongest_bragg_peak_of_the_cations": 0.342, "barriers_ev": {"electrons": 0.553, "holes": -1.209}, "r2scan_gap_at_one_k_point_ev": 0.733, "largest_force_left_ev_angstrom": 0.19, "structure_from_learned_potential": {"lattice_angstrom": [[9.567, 5.524, 0.0], [-9.567, 5.524, 0.0], [0.0, 0.0, 52.813]], "sites_fractional": [["Ga", 0.0039, 0.5041, 0.5323], ["Ga", 0.1714, 0.8383, 0.5196], ["Ga", 0.0014, 0.0028, 0.5228], ["Ga", 0.1381, 0.3169, 0.5312], ["Ga", 0.3377, 0.6694, 0.5321], ["Ga", 0.3192, 0.1533, 0.532], ["Ga", 0.4895, 0.4841, 0.5338], ["Ga", 0.6677, 0.8263, 0.5336], ["Ga", 0.5054, 0.0025, 0.5344], ["Ga", 0.6727, 0.3355, 0.5357], ["Ga", 0.8484, 0.6755, 0.5338], ["Ga", 0.8535, 0.1735, 0.5319], ["N", 0.1703, 0.6689, 0.5187], ["N", 0.3413, 0.0033, 0.5175], ["N", 0.1671, 0.1697, 0.5172], ["N", 0.3231, 0.4913, 0.5218], ["N", 0.5051, 0.834, 0.5202], ["N", 0.4959, 0.3218, 0.5213], ["N", 0.666, 0.6573, 0.5219], ["N", 0.8297, 0.9946, 0.519], ["N", 0.6762, 0.1678, 0.5218], ["N", 0.8365, 0.5047, 0.5207], ["N", 0.0021, 0.8363, 0.5165], ["N", 0.9972, 0.3441, 0.5159], ["Ga", 0.1666, 0.6618, 0.481], ["Ga", 0.3392, 0.005, 0.4806], ["Ga", 0.1697, 0.1698, 0.4805], ["Ga", 0.3323, 0.4985, 0.4832], ["Ga", 0.5009, 0.8342, 0.483], ["Ga", 0.501, 0.3325, 0.4834], ["Ga", 0.6661, 0.6649, 0.4836], ["Ga", 0.8292, 0.9994, 0.4813], ["Ga", 0.6685, 0.168, 0.4838], ["Ga", 0.8332, 0.4995, 0.4833], ["Ga", 0.9967, 0.8313, 0.4793], ["Ga", 0.9993, 0.3345, 0.4806], ["N", 0.0, 0.5, 0.47], ["N", 0.1667, 0.8333, 0.47], ["N", 0.0, 0.0, 0.47], ["N", 0.1667, 0.3333, 0.47], ["N", 0.3333, 0.6667, 0.47], ["N", 0.3333, 0.1667, 0.47], ["N", 0.5, 0.5, 0.47], ["N", 0.6667, 0.8333, 0.47], ["N", 0.5, 0.0, 0.47], ["N", 0.6667, 0.3333, 0.47], ["N", 0.8333, 0.6667, 0.47], ["N", 0.8333, 0.1667, 0.47], ["Ga", 0.0, 0.5, 0.4329], ["Ga", 0.1667, 0.8333, 0.4329], ["Ga", 0.0, 0.0, 0.4329], ["Ga", 0.1667, 0.3333, 0.4329], ["Ga", 0.3333, 0.6667, 0.4329], ["Ga", 0.3333, 0.1667, 0.4329], ["Ga", 0.5, 0.5, 0.4329], ["Ga", 0.6667, 0.8333, 0.4329], ["Ga", 0.5, 0.0, 0.4329], ["Ga", 0.6667, 0.3333, 0.4329], ["Ga", 0.8333, 0.6667, 0.4329], ["Ga", 0.8333, 0.1667, 0.4329], ["N", 0.1667, 0.6667, 0.4208], ["N", 0.3333, 1.0, 0.4208], ["N", 0.1667, 0.1667, 0.4208], ["N", 0.3333, 0.5, 0.4208], ["N", 0.5, 0.8333, 0.4208], ["N", 0.5, 0.3333, 0.4208], ["N", 0.6667, 0.6667, 0.4208], ["N", 0.8333, 1.0, 0.4208], ["N", 0.6667, 0.1667, 0.4208], ["N", 0.8333, 0.5, 0.4208], ["N", 0.0, 0.8333, 0.4208], ["N", 1.0, 0.3333, 0.4208], ["Ga", 0.1667, 0.6667, 0.3837], ["Ga", 0.3333, 1.0, 0.3837], ["Ga", 0.1667, 0.1667, 0.3837], ["Ga", 0.3333, 0.5, 0.3837], ["Ga", 0.5, 0.8333, 0.3837], ["Ga", 0.5, 0.3333, 0.3837], ["Ga", 0.6667, 0.6667, 0.3837], ["Ga", 0.8333, 1.0, 0.3837], ["Ga", 0.6667, 0.1667, 0.3837], ["Ga", 0.8333, 0.5, 0.3837], ["Ga", 0.0, 0.8333, 0.3837], ["Ga", 1.0, 0.3333, 0.3837], ["N", 0.0, 0.5, 0.3716], ["N", 0.1667, 0.8333, 0.3716], ["N", 0.0, 0.0, 0.3716], ["N", 0.1667, 0.3333, 0.3716], ["N", 0.3333, 0.6667, 0.3716], ["N", 0.3333, 0.1667, 0.3716], ["N", 0.5, 0.5, 0.3716], ["N", 0.6667, 0.8333, 0.3716], ["N", 0.5, 0.0, 0.3716], ["N", 0.6667, 0.3333, 0.3716], ["N", 0.8333, 0.6667, 0.3716], ["N", 0.8333, 0.1667, 0.3716], ["Ga", 0.0, 0.5, 0.3346], ["Ga", 0.1667, 0.8333, 0.3346], ["Ga", 0.0, 0.0, 0.3346], ["Ga", 0.1667, 0.3333, 0.3346], ["Ga", 0.3333, 0.6667, 0.3346], ["Ga", 0.3333, 0.1667, 0.3346], ["Ga", 0.5, 0.5, 0.3346], ["Ga", 0.6667, 0.8333, 0.3346], ["Ga", 0.5, 0.0, 0.3346], ["Ga", 0.6667, 0.3333, 0.3346], ["Ga", 0.8333, 0.6667, 0.3346], ["Ga", 0.8333, 0.1667, 0.3346], ["N", 0.1667, 0.6667, 0.3224], ["N", 0.3333, 1.0, 0.3224], ["N", 0.1667, 0.1667, 0.3224], ["N", 0.3333, 0.5, 0.3224], ["N", 0.5, 0.8333, 0.3224], ["N", 0.5, 0.3333, 0.3224], ["N", 0.6667, 0.6667, 0.3224], ["N", 0.8333, 1.0, 0.3224], ["N", 0.6667, 0.1667, 0.3224], ["N", 0.8333, 0.5, 0.3224], ["N", 0.0, 0.8333, 0.3224], ["N", 1.0, 0.3333, 0.3224], ["H", 0.3333, 1.0, 0.3031], ["H", 0.1667, 0.1667, 0.3031], ["H", 0.3333, 0.5, 0.3031], ["H", 0.5, 0.8333, 0.3031], ["H", 0.6667, 0.6667, 0.3031], ["H", 0.6667, 0.1667, 0.3031], ["H", 0.8333, 0.5, 0.3031], ["H", 0.0, 0.8333, 0.3031], ["H", 1.0, 0.3333, 0.3031], ["Ga", 0.0037, 0.4984, 0.0075], ["Ga", 0.1679, 0.8384, 0.0071], ["Ga", 0.0039, 0.9998, 0.0012], ["Ga", 0.1887, 0.3356, 0.0005], ["Ga", 0.3323, 0.6622, 0.9969], ["Ga", 0.3345, 0.1911, 0.0022], ["Ga", 0.4842, 0.4822, 0.9993], ["Ga", 0.6681, 0.83, 0.9961], ["Ga", 0.506, 0.0089, 0.9947], ["Ga", 0.6692, 0.3403, 0.9995], ["Ga", 0.8457, 0.666, 0.9992], ["Ga", 0.8398, 0.1688, 0.9972], ["N", 0.17, 0.6709, 0.0122], ["N", 0.3358, 0.011, 0.0092], ["N", 0.1601, 0.1629, 0.0152], ["N", 0.3379, 0.5094, 0.014], ["N", 0.5007, 0.8365, 0.0087], ["N", 0.5095, 0.3362, 0.0145], ["N", 0.6663, 0.6584, 0.0081], ["N", 0.8325, 0.9984, 0.0103], ["N", 0.6732, 0.1715, 0.0099], ["N", 0.8373, 0.4991, 0.0133], ["N", 0.9994, 0.8332, 0.0139], ["N", 0.011, 0.333, 0.0103], ["Ga", 0.1696, 0.6671, 0.0507], ["Ga", 0.3373, 0.0043, 0.0492], ["Ga", 0.1655, 0.1659, 0.0508], ["Ga", 0.3343, 0.5016, 0.0499], ["Ga", 0.5005, 0.8338, 0.0472], ["Ga", 0.5019, 0.3347, 0.0504], ["Ga", 0.6655, 0.6654, 0.0476], ["Ga", 0.8322, 0.9993, 0.0482], ["Ga", 0.6675, 0.1672, 0.0478], ["Ga", 0.8312, 0.4996, 0.0503], ["Ga", 0.9979, 0.8334, 0.0507], ["Ga", 0.0011, 0.3297, 0.0494], ["N", 0.0, 0.5, 0.0613], ["N", 0.1667, 0.8333, 0.0613], ["N", 0.0, 0.0, 0.0613], ["N", 0.1667, 0.3333, 0.0613], ["N", 0.3333, 0.6667, 0.0613], ["N", 0.3333, 0.1667, 0.0613], ["N", 0.5, 0.5, 0.0613], ["N", 0.6667, 0.8333, 0.0613], ["N", 0.5, 0.0, 0.0613], ["N", 0.6667, 0.3333, 0.0613], ["N", 0.8333, 0.6667, 0.0613], ["N", 0.8333, 0.1667, 0.0613], ["Ga", 0.0, 0.5, 0.0984], ["Ga", 0.1667, 0.8333, 0.0984], ["Ga", 0.0, 0.0, 0.0984], ["Ga", 0.1667, 0.3333, 0.0984], ["Ga", 0.3333, 0.6667, 0.0984], ["Ga", 0.3333, 0.1667, 0.0984], ["Ga", 0.5, 0.5, 0.0984], ["Ga", 0.6667, 0.8333, 0.0984], ["Ga", 0.5, 0.0, 0.0984], ["Ga", 0.6667, 0.3333, 0.0984], ["Ga", 0.8333, 0.6667, 0.0984], ["Ga", 0.8333, 0.1667, 0.0984], ["N", 0.1667, 0.6667, 0.1105], ["N", 0.3333, 1.0, 0.1105], ["N", 0.1667, 0.1667, 0.1105], ["N", 0.3333, 0.5, 0.1105], ["N", 0.5, 0.8333, 0.1105], ["N", 0.5, 0.3333, 0.1105], ["N", 0.6667, 0.6667, 0.1105], ["N", 0.8333, 1.0, 0.1105], ["N", 0.6667, 0.1667, 0.1105], ["N", 0.8333, 0.5, 0.1105], ["N", 0.0, 0.8333, 0.1105], ["N", 1.0, 0.3333, 0.1105], ["Ga", 0.1667, 0.6667, 0.1475], ["Ga", 0.3333, 1.0, 0.1475], ["Ga", 0.1667, 0.1667, 0.1475], ["Ga", 0.3333, 0.5, 0.1475], ["Ga", 0.5, 0.8333, 0.1475], ["Ga", 0.5, 0.3333, 0.1475], ["Ga", 0.6667, 0.6667, 0.1475], ["Ga", 0.8333, 1.0, 0.1475], ["Ga", 0.6667, 0.1667, 0.1475], ["Ga", 0.8333, 0.5, 0.1475], ["Ga", 0.0, 0.8333, 0.1475], ["Ga", 1.0, 0.3333, 0.1475], ["N", 0.0, 0.5, 0.1596], ["N", 0.1667, 0.8333, 0.1596], ["N", 0.0, 0.0, 0.1596], ["N", 0.1667, 0.3333, 0.1596], ["N", 0.3333, 0.6667, 0.1596], ["N", 0.3333, 0.1667, 0.1596], ["N", 0.5, 0.5, 0.1596], ["N", 0.6667, 0.8333, 0.1596], ["N", 0.5, 0.0, 0.1596], ["N", 0.6667, 0.3333, 0.1596], ["N", 0.8333, 0.6667, 0.1596], ["N", 0.8333, 0.1667, 0.1596], ["Ga", 0.0, 0.5, 0.1967], ["Ga", 0.1667, 0.8333, 0.1967], ["Ga", 0.0, 0.0, 0.1967], ["Ga", 0.1667, 0.3333, 0.1967], ["Ga", 0.3333, 0.6667, 0.1967], ["Ga", 0.3333, 0.1667, 0.1967], ["Ga", 0.5, 0.5, 0.1967], ["Ga", 0.6667, 0.8333, 0.1967], ["Ga", 0.5, 0.0, 0.1967], ["Ga", 0.6667, 0.3333, 0.1967], ["Ga", 0.8333, 0.6667, 0.1967], ["Ga", 0.8333, 0.1667, 0.1967], ["N", 0.1667, 0.6667, 0.2088], ["N", 0.3333, 1.0, 0.2088], ["N", 0.1667, 0.1667, 0.2088], ["N", 0.3333, 0.5, 0.2088], ["N", 0.5, 0.8333, 0.2088], ["N", 0.5, 0.3333, 0.2088], ["N", 0.6667, 0.6667, 0.2088], ["N", 0.8333, 1.0, 0.2088], ["N", 0.6667, 0.1667, 0.2088], ["N", 0.8333, 0.5, 0.2088], ["N", 0.0, 0.8333, 0.2088], ["N", 1.0, 0.3333, 0.2088], ["H", 0.3333, 1.0, 0.2281], ["H", 0.1667, 0.1667, 0.2281], ["H", 0.3333, 0.5, 0.2281], ["H", 0.5, 0.8333, 0.2281], ["H", 0.6667, 0.6667, 0.2281], ["H", 0.6667, 0.1667, 0.2281], ["H", 0.8333, 0.5, 0.2281], ["H", 0.0, 0.8333, 0.2281], ["H", 1.0, 0.3333, 0.2281], ["N", 0.9848, 0.9303, 0.7951], ["N", 0.2675, 0.8388, 0.6161], ["Ba", 0.9817, 0.4888, 0.7085], ["Pr", 0.7372, 0.3995, 0.6533], ["N", 0.9944, 0.5038, 0.7703], ["Ba", 0.8011, 0.6758, 0.8189], ["O", 0.8076, 0.0152, 0.8657], ["Pr", 0.485, 0.0256, 0.6538], ["O", 0.2715, 0.1514, 0.6886], ["O", 0.6297, 0.7671, 0.8302], ["Pr", 0.8137, 0.0637, 0.6999], ["Pr", 0.2566, 0.4496, 0.585], ["O", 0.7344, 0.4476, 0.6971], ["O", 0.0397, 0.5222, 0.5674], ["O", 0.5158, 0.8267, 0.8957], ["N", 0.3412, 0.5179, 0.7965], ["Pr", 0.1789, 0.7402, 0.7615], ["N", 0.9122, 0.0082, 0.6685], ["O", 0.765, 0.0508, 0.6132], ["Pr", 0.4838, 0.7906, 0.7961], ["O", 0.3776, 0.7238, 0.7482], ["N", 0.5061, 0.031, 0.9589], ["N", 0.2894, 0.6189, 0.9622], ["O", 0.6503, 0.531, 0.8623], ["O", 0.8257, 0.8284, 0.9127], ["Ba", 0.5017, 0.2174, 0.7157], ["O", 0.6713, 0.3849, 0.9652], ["Ba", 0.687, 0.814, 0.6472], ["Ba", 0.5219, 0.1648, 0.7934], ["Pr", 0.4388, 0.4371, 0.8265], ["O", 0.0432, 0.0008, 0.9673], ["O", 0.683, 0.828, 0.9607], ["N", 0.4686, 0.995, 0.5695], ["Ba", 0.3779, 0.3762, 0.6492], ["O", 0.3113, 0.4399, 0.8622], ["O", 0.3953, 0.9704, 0.6947], ["O", 0.1287, 0.4777, 0.9131], ["Pr", 0.868, 0.3202, 0.5879], ["Pr", 0.189, 0.9271, 0.8284], ["Pr", 0.4668, 0.819, 0.9403], ["O", 0.4534, 0.8061, 0.6561], ["Pr", 0.7709, 0.4942, 0.7623], ["Pr", 0.9086, 0.8787, 0.7521], ["O", 0.3217, 0.2846, 0.7482], ["Ba", 0.0759, 0.8718, 0.8945], ["Ba", 0.5628, 0.0453, 0.87], ["O", 0.9728, 0.7379, 0.8555], ["N", 0.4116, 0.5159, 0.7051], ["Pr", 0.1888, 0.7939, 0.5767], ["Pr", 0.0735, 0.6089, 0.9422], ["Ba", 0.2595, 0.6555, 0.8758], ["Pr", 0.4353, 0.5309, 0.7531], ["Pr", 0.8402, 0.0162, 0.8208], ["Pr", 0.1527, 0.9026, 0.6913], ["Pr", 0.1831, 0.2639, 0.7112], ["Pr", 0.73, 0.6281, 0.9396], ["Ba", 0.4492, 0.337, 0.887], ["O", 0.6583, 0.5611, 0.6501], ["Pr", 0.6935, 0.2329, 0.9409], ["N", 0.9979, 0.2229, 0.5599], ["Ba", 0.6926, 0.5879, 0.5898], ["O", 0.6545, 0.2665, 0.8977], ["O", 0.922, 0.737, 0.5664], ["N", 0.6835, 0.3449, 0.5719], ["Pr", 0.4044, 0.7459, 0.7019], ["O", 0.7059, 0.1721, 0.6689], ["O", 0.1407, 0.1683, 0.9177], ["N", 0.3302, 0.3261, 0.9762], ["N", 0.9612, 0.1135, 0.7387], ["Pr", 0.4571, 0.1844, 0.5875], ["O", 0.6748, 0.2638, 0.7523], ["Ba", 0.2739, 0.0524, 0.9474], ["O", 0.5186, 0.2395, 0.6327], ["O", 0.2299, 0.8143, 0.9267], ["Pr", 0.9512, 0.2075, 0.6452], ["O", 0.3767, 0.5871, 0.6177], ["O", 0.4529, 0.4451, 0.5688], ["O", 0.2995, 0.9401, 0.866], ["O", 0.244, 0.0825, 0.5644], ["O", 0.5021, 0.5169, 0.9212], ["O", 0.1464, 0.2756, 0.6175], ["O", 0.013, 0.4655, 0.8532], ["Pr", 0.9124, 0.0284, 0.939], ["Pr", 0.1087, 0.4802, 0.8098], ["Pr", 0.8435, 0.5009, 0.8738], ["Pr", 0.2776, 0.4206, 0.9376], ["N", 0.0046, 0.2436, 0.8025], ["O", 0.6854, 0.8253, 0.5686], ["O", 0.1659, 0.6873, 0.6815], ["O", 0.8987, 0.5983, 0.9129], ["N", 0.0665, 0.8196, 0.7308], ["Pr", 0.5346, 0.8645, 0.5927], ["Ba", 0.9798, 0.0236, 0.5876], ["Ba", 0.0554, 0.2758, 0.8756], ["O", 0.3341, 0.6839, 0.5673], ["O", 0.6408, 0.8276, 0.6975], ["O", 0.9294, 0.4228, 0.6288], ["N", 0.6768, 0.0292, 0.7947], ["N", 0.3155, 0.1814, 0.8177], ["Pr", 0.6582, 0.62, 0.7007], ["O", 0.0284, 0.3122, 0.6869], ["Pr", 0.1695, 0.1854, 0.785], ["O", 0.9156, 0.6732, 0.967], ["Pr", 0.676, 0.7768, 0.8766], ["Pr", 0.8543, 0.2107, 0.7671], ["Pr", 0.2244, 0.6496, 0.6402], ["N", 0.6864, 0.6424, 0.7459], ["N", 0.2859, 0.8166, 0.8026], ["O", 0.6396, 0.4353, 0.7986], ["O", 0.8599, 0.1872, 0.9617]]}, "structure_after_r2scan": {"lattice_angstrom": [[9.567, 5.524, 0.0], [-9.567, 5.524, 0.0], [0.0, 0.0, 52.813]], "sites_fractional": [["Ga", 0.003, 0.4986, 0.5323], ["Ga", 0.1635, 0.8375, 0.5209], ["Ga", 0.0009, 0.0225, 0.5311], ["Ga", 0.1423, 0.3148, 0.5301], ["Ga", 0.3332, 0.675, 0.5326], ["Ga", 0.3184, 0.1527, 0.5314], ["Ga", 0.4855, 0.4841, 0.5346], ["Ga", 0.6649, 0.8268, 0.5336], ["Ga", 0.5037, 0.0055, 0.5343], ["Ga", 0.6721, 0.3393, 0.5357], ["Ga", 0.8504, 0.6788, 0.5344], ["Ga", 0.8485, 0.1647, 0.5304], ["N", 0.1648, 0.6684, 0.5187], ["N", 0.3375, 1.0, 0.5177], ["N", 0.1705, 0.1695, 0.5164], ["N", 0.322, 0.4959, 0.5222], ["N", 0.5023, 0.8355, 0.5203], ["N", 0.4948, 0.3235, 0.5213], ["N", 0.6635, 0.6559, 0.5226], ["N", 0.8231, 0.9884, 0.5178], ["N", 0.6755, 0.1705, 0.5217], ["N", 0.8387, 0.5067, 0.5209], ["N", 0.0002, 0.8476, 0.5183], ["N", 0.996, 0.3387, 0.5161], ["Ga", 0.1662, 0.663, 0.4814], ["Ga", 0.3378, 0.0036, 0.481], ["Ga", 0.1674, 0.1669, 0.4808], ["Ga", 0.3318, 0.4989, 0.4836], ["Ga", 0.5015, 0.8348, 0.4832], ["Ga", 0.5001, 0.3324, 0.4837], ["Ga", 0.666, 0.6648, 0.4841], ["Ga", 0.8311, 0.9981, 0.4817], ["Ga", 0.6687, 0.1682, 0.4838], ["Ga", 0.8337, 0.5004, 0.4836], ["Ga", 0.9955, 0.8347, 0.4812], ["Ga", 0.9993, 0.3339, 0.4808], ["N", 0.0, 0.5, 0.47], ["N", 0.1667, 0.8333, 0.47], ["N", 0.0, 0.0, 0.47], ["N", 0.1667, 0.3333, 0.47], ["N", 0.3333, 0.6667, 0.47], ["N", 0.3333, 0.1667, 0.47], ["N", 0.5, 0.5, 0.47], ["N", 0.6667, 0.8333, 0.47], ["N", 0.5, 0.0, 0.47], ["N", 0.6667, 0.3333, 0.47], ["N", 0.8333, 0.6667, 0.47], ["N", 0.8333, 0.1667, 0.47], ["Ga", 0.0, 0.5, 0.4329], ["Ga", 0.1667, 0.8333, 0.4329], ["Ga", 0.0, 0.0, 0.4329], ["Ga", 0.1667, 0.3333, 0.4329], ["Ga", 0.3333, 0.6667, 0.4329], ["Ga", 0.3333, 0.1667, 0.4329], ["Ga", 0.5, 0.5, 0.4329], ["Ga", 0.6667, 0.8333, 0.4329], ["Ga", 0.5, 0.0, 0.4329], ["Ga", 0.6667, 0.3333, 0.4329], ["Ga", 0.8333, 0.6667, 0.4329], ["Ga", 0.8333, 0.1667, 0.4329], ["N", 0.1667, 0.6667, 0.4208], ["N", 0.3333, 1.0, 0.4208], ["N", 0.1667, 0.1667, 0.4208], ["N", 0.3333, 0.5, 0.4208], ["N", 0.5, 0.8333, 0.4208], ["N", 0.5, 0.3333, 0.4208], ["N", 0.6667, 0.6667, 0.4208], ["N", 0.8333, 1.0, 0.4208], ["N", 0.6667, 0.1667, 0.4208], ["N", 0.8333, 0.5, 0.4208], ["N", 0.0, 0.8333, 0.4208], ["N", 1.0, 0.3333, 0.4208], ["Ga", 0.1667, 0.6667, 0.3837], ["Ga", 0.3333, 1.0, 0.3837], ["Ga", 0.1667, 0.1667, 0.3837], ["Ga", 0.3333, 0.5, 0.3837], ["Ga", 0.5, 0.8333, 0.3837], ["Ga", 0.5, 0.3333, 0.3837], ["Ga", 0.6667, 0.6667, 0.3837], ["Ga", 0.8333, 1.0, 0.3837], ["Ga", 0.6667, 0.1667, 0.3837], ["Ga", 0.8333, 0.5, 0.3837], ["Ga", 0.0, 0.8333, 0.3837], ["Ga", 1.0, 0.3333, 0.3837], ["N", 0.0, 0.5, 0.3716], ["N", 0.1667, 0.8333, 0.3716], ["N", 0.0, 0.0, 0.3716], ["N", 0.1667, 0.3333, 0.3716], ["N", 0.3333, 0.6667, 0.3716], ["N", 0.3333, 0.1667, 0.3716], ["N", 0.5, 0.5, 0.3716], ["N", 0.6667, 0.8333, 0.3716], ["N", 0.5, 0.0, 0.3716], ["N", 0.6667, 0.3333, 0.3716], ["N", 0.8333, 0.6667, 0.3716], ["N", 0.8333, 0.1667, 0.3716], ["Ga", 0.0, 0.5, 0.3346], ["Ga", 0.1667, 0.8333, 0.3346], ["Ga", 0.0, 0.0, 0.3346], ["Ga", 0.1667, 0.3333, 0.3346], ["Ga", 0.3333, 0.6667, 0.3346], ["Ga", 0.3333, 0.1667, 0.3346], ["Ga", 0.5, 0.5, 0.3346], ["Ga", 0.6667, 0.8333, 0.3346], ["Ga", 0.5, 0.0, 0.3346], ["Ga", 0.6667, 0.3333, 0.3346], ["Ga", 0.8333, 0.6667, 0.3346], ["Ga", 0.8333, 0.1667, 0.3346], ["N", 0.1667, 0.6667, 0.3224], ["N", 0.3333, 1.0, 0.3224], ["N", 0.1667, 0.1667, 0.3224], ["N", 0.3333, 0.5, 0.3224], ["N", 0.5, 0.8333, 0.3224], ["N", 0.5, 0.3333, 0.3224], ["N", 0.6667, 0.6667, 0.3224], ["N", 0.8333, 1.0, 0.3224], ["N", 0.6667, 0.1667, 0.3224], ["N", 0.8333, 0.5, 0.3224], ["N", 0.0, 0.8333, 0.3224], ["N", 1.0, 0.3333, 0.3224], ["H", 0.3333, 1.0, 0.3031], ["H", 0.1667, 0.1667, 0.3031], ["H", 0.3333, 0.5, 0.3031], ["H", 0.5, 0.8333, 0.3031], ["H", 0.6667, 0.6667, 0.3031], ["H", 0.6667, 0.1667, 0.3031], ["H", 0.8333, 0.5, 0.3031], ["H", 0.0, 0.8333, 0.3031], ["H", 1.0, 0.3333, 0.3031], ["Ga", 0.0025, 0.4997, 0.0064], ["Ga", 0.1638, 0.8363, 0.0057], ["Ga", 0.0029, 0.9985, 0.0007], ["Ga", 0.1878, 0.3358, 0.9998], ["Ga", 0.3321, 0.6609, 0.9965], ["Ga", 0.3317, 0.1891, 0.0014], ["Ga", 0.4819, 0.4801, 0.9987], ["Ga", 0.6665, 0.8286, 0.9956], ["Ga", 0.505, 0.0083, 0.9942], ["Ga", 0.6677, 0.3393, 0.9995], ["Ga", 0.8447, 0.6632, 0.999], ["Ga", 0.8377, 0.1675, 0.997], ["N", 0.1694, 0.6708, 0.0123], ["N", 0.3334, 0.0091, 0.0091], ["N", 0.1587, 0.1623, 0.0149], ["N", 0.3369, 0.5079, 0.014], ["N", 0.5002, 0.836, 0.0089], ["N", 0.5065, 0.3341, 0.0143], ["N", 0.6656, 0.6572, 0.0082], ["N", 0.8319, 0.9978, 0.0102], ["N", 0.672, 0.1706, 0.0101], ["N", 0.8355, 0.497, 0.0137], ["N", 0.997, 0.832, 0.014], ["N", 0.0095, 0.3335, 0.0102], ["Ga", 0.1694, 0.6674, 0.0501], ["Ga", 0.3366, 0.0039, 0.0485], ["Ga", 0.1654, 0.1659, 0.0504], ["Ga", 0.3343, 0.5015, 0.0496], ["Ga", 0.5005, 0.8339, 0.0468], ["Ga", 0.5015, 0.3345, 0.05], ["Ga", 0.6653, 0.665, 0.0471], ["Ga", 0.8321, 0.9991, 0.0478], ["Ga", 0.6672, 0.167, 0.0476], ["Ga", 0.8313, 0.4994, 0.0501], ["Ga", 0.998, 0.8334, 0.0503], ["Ga", 0.0012, 0.3302, 0.0488], ["N", 0.0, 0.5, 0.0613], ["N", 0.1667, 0.8333, 0.0613], ["N", 0.0, 0.0, 0.0613], ["N", 0.1667, 0.3333, 0.0613], ["N", 0.3333, 0.6667, 0.0613], ["N", 0.3333, 0.1667, 0.0613], ["N", 0.5, 0.5, 0.0613], ["N", 0.6667, 0.8333, 0.0613], ["N", 0.5, 0.0, 0.0613], ["N", 0.6667, 0.3333, 0.0613], ["N", 0.8333, 0.6667, 0.0613], ["N", 0.8333, 0.1667, 0.0613], ["Ga", 0.0, 0.5, 0.0984], ["Ga", 0.1667, 0.8333, 0.0984], ["Ga", 0.0, 0.0, 0.0984], ["Ga", 0.1667, 0.3333, 0.0984], ["Ga", 0.3333, 0.6667, 0.0984], ["Ga", 0.3333, 0.1667, 0.0984], ["Ga", 0.5, 0.5, 0.0984], ["Ga", 0.6667, 0.8333, 0.0984], ["Ga", 0.5, 0.0, 0.0984], ["Ga", 0.6667, 0.3333, 0.0984], ["Ga", 0.8333, 0.6667, 0.0984], ["Ga", 0.8333, 0.1667, 0.0984], ["N", 0.1667, 0.6667, 0.1105], ["N", 0.3333, 1.0, 0.1105], ["N", 0.1667, 0.1667, 0.1105], ["N", 0.3333, 0.5, 0.1105], ["N", 0.5, 0.8333, 0.1105], ["N", 0.5, 0.3333, 0.1105], ["N", 0.6667, 0.6667, 0.1105], ["N", 0.8333, 1.0, 0.1105], ["N", 0.6667, 0.1667, 0.1105], ["N", 0.8333, 0.5, 0.1105], ["N", 0.0, 0.8333, 0.1105], ["N", 1.0, 0.3333, 0.1105], ["Ga", 0.1667, 0.6667, 0.1475], ["Ga", 0.3333, 1.0, 0.1475], ["Ga", 0.1667, 0.1667, 0.1475], ["Ga", 0.3333, 0.5, 0.1475], ["Ga", 0.5, 0.8333, 0.1475], ["Ga", 0.5, 0.3333, 0.1475], ["Ga", 0.6667, 0.6667, 0.1475], ["Ga", 0.8333, 1.0, 0.1475], ["Ga", 0.6667, 0.1667, 0.1475], ["Ga", 0.8333, 0.5, 0.1475], ["Ga", 0.0, 0.8333, 0.1475], ["Ga", 1.0, 0.3333, 0.1475], ["N", 0.0, 0.5, 0.1596], ["N", 0.1667, 0.8333, 0.1596], ["N", 0.0, 0.0, 0.1596], ["N", 0.1667, 0.3333, 0.1596], ["N", 0.3333, 0.6667, 0.1596], ["N", 0.3333, 0.1667, 0.1596], ["N", 0.5, 0.5, 0.1596], ["N", 0.6667, 0.8333, 0.1596], ["N", 0.5, 0.0, 0.1596], ["N", 0.6667, 0.3333, 0.1596], ["N", 0.8333, 0.6667, 0.1596], ["N", 0.8333, 0.1667, 0.1596], ["Ga", 0.0, 0.5, 0.1967], ["Ga", 0.1667, 0.8333, 0.1967], ["Ga", 0.0, 0.0, 0.1967], ["Ga", 0.1667, 0.3333, 0.1967], ["Ga", 0.3333, 0.6667, 0.1967], ["Ga", 0.3333, 0.1667, 0.1967], ["Ga", 0.5, 0.5, 0.1967], ["Ga", 0.6667, 0.8333, 0.1967], ["Ga", 0.5, 0.0, 0.1967], ["Ga", 0.6667, 0.3333, 0.1967], ["Ga", 0.8333, 0.6667, 0.1967], ["Ga", 0.8333, 0.1667, 0.1967], ["N", 0.1667, 0.6667, 0.2088], ["N", 0.3333, 1.0, 0.2088], ["N", 0.1667, 0.1667, 0.2088], ["N", 0.3333, 0.5, 0.2088], ["N", 0.5, 0.8333, 0.2088], ["N", 0.5, 0.3333, 0.2088], ["N", 0.6667, 0.6667, 0.2088], ["N", 0.8333, 1.0, 0.2088], ["N", 0.6667, 0.1667, 0.2088], ["N", 0.8333, 0.5, 0.2088], ["N", 0.0, 0.8333, 0.2088], ["N", 1.0, 0.3333, 0.2088], ["H", 0.3333, 1.0, 0.2281], ["H", 0.1667, 0.1667, 0.2281], ["H", 0.3333, 0.5, 0.2281], ["H", 0.5, 0.8333, 0.2281], ["H", 0.6667, 0.6667, 0.2281], ["H", 0.6667, 0.1667, 0.2281], ["H", 0.8333, 0.5, 0.2281], ["H", 0.0, 0.8333, 0.2281], ["H", 1.0, 0.3333, 0.2281], ["N", 0.9644, 0.9269, 0.796], ["N", 0.2722, 0.8762, 0.6172], ["Ba", 0.9523, 0.5035, 0.7088], ["Pr", 0.7062, 0.4026, 0.6519], ["N", 0.9725, 0.5258, 0.774], ["Ba", 0.8042, 0.6743, 0.8214], ["O", 0.8059, 0.0075, 0.8656], ["Pr", 0.4495, 0.0354, 0.6558], ["O", 0.2493, 0.1618, 0.6879], ["O", 0.6137, 0.7618, 0.8314], ["Pr", 0.7851, 0.0663, 0.6995], ["Pr", 0.2463, 0.4678, 0.5847], ["O", 0.702, 0.4529, 0.6946], ["O", 0.0408, 0.4743, 0.5658], ["O", 0.504, 0.8173, 0.8957], ["N", 0.314, 0.5223, 0.7978], ["Pr", 0.1556, 0.7554, 0.7647], ["N", 0.8844, 0.0196, 0.6665], ["O", 0.7594, 0.0789, 0.6092], ["Pr", 0.4603, 0.7951, 0.7962], ["O", 0.3457, 0.7277, 0.7497], ["N", 0.5063, 0.0318, 0.9586], ["N", 0.2885, 0.6137, 0.9623], ["O", 0.6607, 0.5378, 0.864], ["O", 0.8227, 0.8264, 0.9131], ["Ba", 0.4737, 0.2307, 0.7174], ["O", 0.6704, 0.384, 0.9656], ["Ba", 0.6556, 0.8128, 0.649], ["Ba", 0.5008, 0.1621, 0.794], ["Pr", 0.4241, 0.4445, 0.825], ["O", 0.0431, 0.9959, 0.9671], ["O", 0.6792, 0.8248, 0.9607], ["N", 0.4709, 0.0113, 0.5692], ["Ba", 0.3559, 0.3866, 0.6488], ["O", 0.3143, 0.4419, 0.865], ["O", 0.3731, 0.9804, 0.6977], ["O", 0.1291, 0.4771, 0.9131], ["Pr", 0.8473, 0.3124, 0.589], ["Pr", 0.1853, 0.9508, 0.8304], ["Pr", 0.4576, 0.8168, 0.9392], ["O", 0.4293, 0.8181, 0.6578], ["Pr", 0.7435, 0.4934, 0.765], ["Pr", 0.8782, 0.8755, 0.7527], ["O", 0.2887, 0.288, 0.7479], ["Ba", 0.0728, 0.8705, 0.8946], ["Ba", 0.5523, 0.0386, 0.8698], ["O", 0.9874, 0.7322, 0.8567], ["N", 0.3775, 0.5216, 0.7053], ["Pr", 0.2062, 0.8425, 0.5771], ["Pr", 0.0772, 0.6077, 0.9413], ["Ba", 0.2527, 0.6318, 0.8736], ["Pr", 0.3986, 0.5312, 0.7537], ["Pr", 0.8188, 0.0072, 0.8195], ["Pr", 0.1343, 0.9096, 0.6939], ["Pr", 0.1517, 0.2647, 0.7111], ["Pr", 0.7321, 0.6258, 0.9384], ["Ba", 0.4471, 0.3245, 0.8835], ["O", 0.6334, 0.5653, 0.6429], ["Pr", 0.6946, 0.2337, 0.9407], ["N", 0.9976, 0.1729, 0.555], ["Ba", 0.6887, 0.5987, 0.5905], ["O", 0.665, 0.2622, 0.8976], ["O", 0.9235, 0.7329, 0.567], ["N", 0.679, 0.3565, 0.5715], ["Pr", 0.3782, 0.7522, 0.7035], ["O", 0.6822, 0.1739, 0.6662], ["O", 0.1344, 0.1709, 0.9192], ["N", 0.3277, 0.3257, 0.976], ["N", 0.9293, 0.1049, 0.7374], ["Pr", 0.4558, 0.205, 0.5876], ["O", 0.6555, 0.2697, 0.7525], ["Ba", 0.2783, 0.0605, 0.9447], ["O", 0.4905, 0.2455, 0.632], ["O", 0.2346, 0.8168, 0.9272], ["Pr", 0.925, 0.2264, 0.6468], ["O", 0.3588, 0.6069, 0.618], ["O", 0.4384, 0.4412, 0.5693], ["O", 0.3091, 0.0085, 0.8696], ["O", 0.2443, 0.0806, 0.5641], ["O", 0.5038, 0.5001, 0.9221], ["O", 0.1145, 0.2945, 0.6163], ["O", 0.0039, 0.4482, 0.854], ["Pr", 0.9099, 0.0248, 0.9389], ["Pr", 0.0787, 0.4686, 0.8092], ["Pr", 0.8435, 0.4952, 0.875], ["Pr", 0.2793, 0.4169, 0.9357], ["N", 0.978, 0.2353, 0.8012], ["O", 0.673, 0.8264, 0.5689], ["O", 0.1423, 0.6993, 0.6815], ["O", 0.8948, 0.5908, 0.9144], ["N", 0.0435, 0.8259, 0.7328], ["Pr", 0.5308, 0.8783, 0.5929], ["Ba", 0.9675, 0.0348, 0.5953], ["Ba", 0.0487, 0.2582, 0.8729], ["O", 0.3256, 0.7014, 0.5672], ["O", 0.615, 0.83, 0.6984], ["O", 0.895, 0.4259, 0.6276], ["N", 0.6579, 0.0232, 0.793], ["N", 0.2958, 0.1937, 0.8177], ["Pr", 0.6234, 0.6206, 0.7033], ["O", 0.9961, 0.3225, 0.688], ["Pr", 0.1441, 0.1799, 0.7849], ["O", 0.9229, 0.665, 0.9682], ["Pr", 0.6657, 0.7703, 0.8759], ["Pr", 0.8256, 0.2005, 0.7666], ["Pr", 0.2141, 0.6749, 0.6401], ["N", 0.6501, 0.6352, 0.7468], ["N", 0.2945, 0.865, 0.8037], ["O", 0.6198, 0.4394, 0.8016], ["O", 0.8566, 0.1845, 0.9617]]}, "definitions": "The barrier for holes is the channel's valence edge less the insulator's, and that for electrons is the insulator's conduction edge less the channel's. By our own rule, the glass's valence edge passes over one filled level for every 20 anions, which in oxides usually puts it 0.2 to 0.7 eV under the highest, and with nitrogen can put it further. Its conduction edge passes over up to as many empty levels that are spread over fewer than ten atoms.", "run_times": ["r²SCAN and HSE06 on the channel's crystal in our DFT code (4 atoms): 11 s on 16 vCPUs (Intel Xeon).", "melt, quench and vibrations of the glass with PET-MAD, 6 runs (87 atoms): 2,075 to 2,627 s each on 4 vCPUs (AMD EPYC).", "r²SCAN relaxation of the glass in our DFT code, 6 runs (87 atoms): 172 to 889 s each on 16 vCPUs (AMD EPYC).", "levels of the glass in our DFT code, once with HSE06 and twice with dielectric-dependent PBE0, 6 runs (87 atoms): 322 to 869 s each on 16 vCPUs (AMD EPYC, Intel Xeon).", "melt and quench of the insulator on the channel with PET-MAD, 10 runs (278 atoms): 1,157 to 2,460 s each on 16 vCPUs (AMD EPYC).", "r²SCAN relaxation of the stack in our DFT code, 10 runs (368 atoms): 766 to 3,175 s each on 16 vCPUs (AMD EPYC, Intel Xeon)."]}